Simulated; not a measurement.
{"material": "amorphous SiO₂/largely crystalline HfO₂ with an oxide layer of 75% Pm and 25% Ce", "family": "dipole layers between amorphous silica and largely crystalline hafnia", "design": {"dopant": "Ce", "codopant": "Pm", "share": 75}, "added_cations_1e14_per_cm2": {"Ce": 1.81, "Pm": 5.44}, "method": "Learned potentials made this structure. NEP89 quenched the two films, and PET-MAD relaxed them, and then, with every mass set to 25 u, melted the middle of the stack at 5000 K, held it at 3200 K for 4.5 ps, cooled it to 1400 K in 9 ps and then to 100 K, and relaxed it. r²SCAN in our DFT code at 500 eV (PAW, Γ point, dipole correction) then relaxed it for up to 12 steps, towards 0.12 eV/Å. Atoms tagged 0 stayed where the potentials put them, and those tagged 2 moved as one body. The undoped stacks' and crystalline oxides' values were calculated beforehand in our DFT code, with the same PAW files. A threshold shift is the vacuum step of a blank, which is the same stack with a layer of HfO₂, less this stack's. The learned potential is poor for open 4f shells, so it melted La in place of Pm, and only the DFT relaxation tells the two apart. There Pm is trivalent, with its 4f electrons held in the core, so their levels are left out of the gap.", "check_against_measurements": "This method missed its check: for six elements, differences between mean shifts were 0.32 V off, where 0.25 was allowed and predicting no change gives 0.44. That supports a large change's direction, and not its size. The other quantities are unchecked. No measured shift was compared for Ce. No measured shift was compared for Pm.", "limits": "There is no silicon channel, gate metal or fixed charge, and the layer was put at the interface by hand. The potentials have no explicit long-range electrostatics. PET-MAD's energies favour large dipoles more than r²SCAN's do, so it probably exaggerates differences between layers. The slab's free faces can set its gap. The melt's height is fixed by an assumed volume for each oxide, which the added thickness mostly repeats.", "note": "This is one small glass. Its step scatters from glass to glass by 0.6 to 1.2 V, depending on the layer, so only the mean of many is a prediction. A state's shares are as our DFT code divides it among the atoms, and another division would give other shares.", "caution": "Some of these results are doubtful; see the notes after them.", "zero_of_the_shifts": "The blank only adds HfO₂ to HfO₂, which should shift nothing, yet its vacuum step lies 0.26 ± 0.05 V from that of the stack with no layer, for an unknown cause. So the zero of these shifts is unsure by about that much, and those from the blank were mostly more negative than the measured ones.", "threshold_shift_of_all_cells_V": {"mean": -0.546, "standard_error": 0.064, "cells": 127, "mean_from_the_stack_with_no_layer": -0.279}, "r2SCAN": {"vacuum_step_hafnia_less_silica_eV": -0.789, "slab_gap_eV": 1.657, "highest_filled_state_shares": {"O": 0.95, "Si": 0.0, "Hf": 0.03, "Pm": 0.01, "Ce": 0.01}, "lowest_empty_state_shares": {"O": 0.04, "Si": 0.0, "Hf": 0.0, "Pm": 0.0, "Ce": 0.96}, "threshold_shift_V": -0.21, "largest_force_left_eV_per_angstrom": 0.116, "dopants": {"Ce": {"effective_coordination_number": 4.95, "oxygen_bond_angstrom": 2.229, "share_of_its_oxygens_on_Si": 0.09, "share_of_its_oxygens_on_Hf": 0.82}, "Pm": {"effective_coordination_number": 5.23, "oxygen_bond_angstrom": 2.341, "share_of_its_oxygens_on_Si": 0.3, "share_of_its_oxygens_on_Hf": 0.63}}, "Si_O_Si_bridges": 44, "oxygens_on_one_Si": 8, "O_O_bonds": 0}, "structure_from_the_learned_potentials": {"cell_angstrom": [10.5, 10.5, 30.0], "elements": "O O Si Si Si Si O Si O O O Si O O O O O O O O Si Si Si Si O O O O O O O Si O O O O O O Si O Si O O O Si Si Si Si O O Si Si Si O O O Si O O O O O O Si Si Si O O O O O O Hf O O O Hf O Hf O O Hf Hf O Hf O O O O Hf O Hf Hf O O O O O O O O O O O O O O O O Hf O O Hf Hf O Hf O O O O Hf Hf Hf O Hf Hf Hf Hf O O O O O O Hf O O O O Hf Hf O O Hf Pm Pm Pm O Pm O Pm O O O O O O O O O Ce Pm O O Ce", "tags": "010000111110011101010010010000100010011011011011111011111011000100110000112111222221222122211122112221212111111212222112121212211211222112112121111111111111111111111", "positions_angstrom": [[1.488, 1.186, 7.213], [3.763, 1.484, 10.201], [5.208, 3.607, 6.558], [2.001, 6.512, 8.778], [0.108, 1.765, 7.908], [2.524, 10.424, 6.988], [0.177, 3.599, 11.501], [8.023, 0.876, 11.97], [4.627, 5.529, 10.18], [3.326, 10.119, 11.844], [7.99, 10.1, 12.988], [10.142, 4.735, 8.208], [2.964, 9.984, 8.506], [2.816, 5.14, 12.073], [5.254, 9.481, 10.024], [6.202, 8.332, 13.453], [0.076, 7.246, 5.414], [0.448, 8.149, 13.603], [6.92, 10.474, 6.426], [0.05, 5.588, 14.154], [5.449, 0.636, 6.76], [6.545, 5.991, 6.699], [3.541, 6.221, 11.16], [3.738, 6.014, 6.422], [5.057, 3.62, 8.174], [6.4, 3.832, 10.469], [7.717, 6.801, 5.943], [5.443, 2.107, 6.081], [2.614, 6.814, 5.59], [1.752, 9.341, 6.056], [2.433, 7.018, 10.234], [5.653, 4.68, 9.237], [9.348, 0.839, 7.399], [1.266, 7.563, 7.782], [7.422, 8.437, 11.023], [9.539, 5.99, 7.387], [3.376, 6.123, 8.007], [4.19, 7.348, 12.134], [9.626, 4.815, 11.144], [9.103, 8.836, 6.529], [5.443, 4.724, 14.721], [0.271, 1.755, 9.512], [10.342, 3.314, 7.428], [9.6, 1.187, 11.8], [6.927, 3.731, 12.02], [9.23, 7.217, 6.343], [3.253, 1.208, 11.724], [7.571, 8.535, 12.644], [5.845, 7.666, 16.872], [9.243, 4.608, 9.572], [0.261, 2.028, 11.089], [4.172, 0.146, 9.385], [4.779, 7.625, 13.609], [8.301, 4.587, 12.026], [10.264, 6.217, 11.642], [0.468, 8.505, 18.703], [10.11, 6.825, 13.182], [7.96, 9.428, 8.623], [1.612, 1.569, 11.838], [7.344, 0.511, 10.565], [6.523, 4.466, 6.132], [3.907, 4.44, 5.994], [3.986, 0.092, 6.24], [6.912, 9.566, 9.936], [1.427, 7.761, 6.166], [8.323, 10.082, 7.197], [8.566, 7.406, 13.224], [3.801, 8.448, 14.587], [5.176, 6.732, 6.232], [1.083, 5.178, 8.818], [6.45, 5.825, 8.35], [5.37, 0.556, 8.379], [0.485, 1.857, 20.486], [0.595, 0.526, 18.902], [7.472, 4.336, 22.764], [7.758, 3.02, 18.748], [9.237, 9.687, 19.183], [9.262, 0.434, 20.876], [7.473, 8.117, 24.143], [0.478, 6.87, 22.561], [3.973, 4.342, 22.773], [5.723, 5.452, 23.047], [3.971, 8.12, 24.148], [9.162, 5.706, 20.875], [5.723, 0.208, 23.055], [0.473, 4.341, 22.773], [9.222, 1.571, 24.535], [6.478, 4.966, 16.001], [2.222, 1.576, 24.543], [3.972, 2.872, 24.167], [5.723, 1.573, 24.533], [0.422, 7.114, 20.461], [7.426, 1.769, 20.445], [3.554, 8.248, 18.58], [2.223, 9.268, 24.58], [2.222, 4.02, 24.586], [7.283, 2.205, 12.504], [1.381, 7.097, 16.2], [9.219, 4.016, 24.585], [0.475, 9.595, 22.763], [3.965, 1.623, 22.58], [5.698, 0.532, 20.897], [2.221, 6.826, 24.526], [9.223, 6.989, 16.215], [7.471, 1.618, 22.578], [9.216, 8.24, 20.665], [5.646, 2.912, 20.186], [3.554, 2.966, 18.544], [7.843, 8.159, 18.576], [7.476, 6.594, 17.058], [2.024, 4.729, 17.129], [3.961, 6.871, 22.562], [2.168, 9.61, 19.346], [0.474, 8.118, 24.148], [5.725, 9.264, 24.575], [2.223, 0.214, 23.061], [7.473, 9.591, 22.757], [2.205, 0.423, 20.952], [2.234, 5.707, 20.877], [3.971, 9.595, 22.763], [4.04, 6.982, 20.404], [0.472, 2.871, 24.167], [3.938, 1.735, 20.394], [9.224, 6.821, 24.515], [0.262, 5.213, 16.175], [9.223, 5.452, 23.047], [2.222, 5.458, 23.052], [2.179, 4.485, 19.211], [5.72, 5.811, 20.97], [5.726, 4.018, 24.586], [0.72, 3.239, 15.457], [2.236, 2.967, 20.678], [5.721, 6.824, 24.513], [0.474, 1.623, 22.58], [7.472, 2.869, 24.163], [4.122, 3.959, 15.223], [9.251, 2.965, 20.716], [9.221, 9.261, 24.573], [9.177, 4.442, 17.111], [7.394, 7.023, 20.423], [9.224, 0.208, 23.056], [7.627, 0.476, 18.876], [7.471, 6.865, 22.559], [9.262, 4.397, 19.233], [5.684, 9.544, 18.404], [2.252, 3.706, 13.579], [3.598, 6.735, 16.668], [2.182, 8.2, 20.748], [8.253, 1.92, 16.819], [3.661, 0.42, 18.817], [1.918, 2.023, 16.98], [3.968, 5.602, 18.853], [6.042, 4.282, 13.266], [0.414, 5.722, 18.985], [7.427, 5.623, 18.835], [4.883, 6.239, 14.442], [0.493, 3.141, 18.792], [5.705, 8.202, 20.251], [3.774, 2.04, 12.967], [1.528, 10.404, 15.842], [0.066, 8.744, 16.231], [2.137, 9.637, 13.644], [9.2, 10.138, 17.022], [6.099, 2.117, 16.958], [5.598, 3.774, 18.18]]}, "structure_after_r2SCAN": {"cell_angstrom": [10.5, 10.5, 30.0], "elements": "O O Si Si Si Si O Si O O O Si O O O O O O O O Si Si Si Si O O O O O O O Si O O O O O O Si O Si O O O Si Si Si Si O O Si Si Si O O O Si O O O O O O Si Si Si O O O O O O Hf O O O Hf O Hf O O Hf Hf O Hf O O O O Hf O Hf Hf O O O O O O O O O O O O O O O O Hf O O Hf Hf O Hf O O O O Hf Hf Hf O Hf Hf Hf Hf O O O O O O Hf O O O O Hf Hf O O Hf Pm Pm Pm O Pm O Pm O O O O O O O O O Ce Pm O O Ce", "tags": "010000111110011101010010010000100010011011011011111011111011000100110000112111222221222122211122112221212111111212222112121212211211222112112121111111111111111111111", "positions_angstrom": [[1.488, 1.186, 7.213], [3.803, 1.557, 10.129], [5.208, 3.607, 6.558], [2.001, 6.512, 8.778], [0.108, 1.765, 7.908], [2.524, 10.424, 6.988], [0.171, 3.64, 11.434], [8.024, 0.876, 11.936], [4.612, 5.467, 10.204], [3.246, 10.152, 11.605], [8.014, 10.104, 12.954], [10.142, 4.735, 8.208], [2.964, 9.984, 8.506], [2.813, 5.263, 12.17], [5.26, 9.485, 10.01], [6.191, 8.398, 13.455], [0.076, 7.246, 5.414], [0.468, 8.094, 13.268], [6.92, 10.474, 6.426], [-0.048, 5.51, 13.839], [5.449, 0.636, 6.76], [6.545, 5.991, 6.699], [3.547, 6.236, 11.159], [3.738, 6.014, 6.422], [5.057, 3.62, 8.174], [6.446, 3.775, 10.368], [7.717, 6.801, 5.943], [5.443, 2.107, 6.081], [2.614, 6.814, 5.59], [1.752, 9.341, 6.056], [2.427, 7.01, 10.228], [5.653, 4.68, 9.237], [9.348, 0.839, 7.399], [1.266, 7.563, 7.782], [7.402, 8.439, 11.0], [9.539, 5.99, 7.387], [3.376, 6.123, 8.007], [4.274, 7.442, 11.97], [9.552, 4.786, 11.061], [9.103, 8.836, 6.529], [5.276, 4.711, 14.446], [0.259, 1.735, 9.504], [10.342, 3.314, 7.428], [9.592, 1.234, 11.794], [6.897, 3.676, 11.923], [9.23, 7.217, 6.343], [3.25, 1.247, 11.63], [7.55, 8.555, 12.608], [5.488, 7.524, 16.52], [9.18, 4.53, 9.506], [0.243, 2.061, 11.063], [4.172, 0.146, 9.385], [4.754, 7.681, 13.483], [8.266, 4.537, 11.995], [10.12, 6.261, 11.38], [0.108, 8.271, 18.238], [10.072, 6.797, 12.932], [7.96, 9.428, 8.623], [1.614, 1.649, 11.792], [7.359, 0.513, 10.531], [6.523, 4.466, 6.132], [3.907, 4.44, 5.994], [3.986, 0.092, 6.24], [6.904, 9.571, 9.912], [1.427, 7.761, 6.166], [8.323, 10.082, 7.197], [8.555, 7.426, 13.172], [3.676, 8.433, 14.409], [5.176, 6.732, 6.232], [1.083, 5.178, 8.818], [6.45, 5.825, 8.35], [5.37, 0.556, 8.379], [0.16, 1.595, 19.983], [0.298, 0.297, 18.365], [7.128, 4.053, 22.239], [7.352, 2.801, 18.278], [8.883, 9.446, 18.695], [8.918, 0.173, 20.345], [7.128, 7.834, 23.618], [0.133, 6.587, 22.036], [3.628, 4.059, 22.248], [5.379, 5.17, 22.522], [3.626, 7.837, 23.624], [8.85, 5.434, 20.36], [5.378, -0.075, 22.53], [0.128, 4.058, 22.248], [8.878, 1.288, 24.011], [6.31, 4.818, 15.711], [1.877, 1.293, 24.018], [3.628, 2.589, 23.642], [5.378, 1.29, 24.008], [0.069, 6.841, 19.932], [7.042, 1.524, 19.931], [3.232, 7.958, 18.119], [1.878, 8.985, 24.055], [1.878, 3.737, 24.061], [7.242, 2.177, 12.477], [1.149, 6.981, 15.833], [8.874, 3.733, 24.06], [0.131, 9.312, 22.238], [3.62, 1.34, 22.055], [5.364, 0.242, 20.363], [1.877, 6.543, 24.002], [8.998, 6.697, 15.944], [7.127, 1.335, 22.053], [8.885, 7.98, 20.175], [5.262, 2.634, 19.662], [3.175, 2.659, 17.996], [7.473, 8.003, 18.139], [7.16, 6.515, 16.671], [1.79, 4.601, 16.668], [3.616, 6.588, 22.038], [1.841, 9.326, 18.85], [0.13, 7.835, 23.623], [5.38, 8.981, 24.05], [1.878, -0.069, 22.536], [7.128, 9.308, 22.232], [1.861, 0.144, 20.43], [1.884, 5.44, 20.335], [3.626, 9.312, 22.238], [3.717, 6.706, 19.901], [0.128, 2.588, 23.643], [3.595, 1.463, 19.876], [8.879, 6.538, 23.99], [-0.006, 5.009, 15.843], [8.878, 5.169, 22.522], [1.878, 5.175, 22.527], [1.873, 4.226, 18.698], [5.398, 5.53, 20.446], [5.381, 3.735, 24.061], [0.596, 3.05, 15.02], [1.92, 2.699, 20.183], [5.376, 6.541, 23.989], [0.13, 1.34, 22.056], [7.128, 2.586, 23.639], [3.914, 4.073, 15.014], [8.914, 2.692, 20.181], [8.877, 8.978, 24.048], [8.957, 3.933, 16.602], [7.064, 6.766, 19.949], [8.88, -0.075, 22.531], [7.248, 0.246, 18.341], [7.126, 6.582, 22.034], [8.919, 4.113, 18.714], [5.325, 9.281, 18.042], [2.17, 3.61, 13.425], [3.312, 6.519, 16.268], [1.832, 7.93, 20.252], [7.914, 1.668, 16.431], [3.364, 0.118, 18.314], [1.467, 1.719, 16.625], [3.699, 5.32, 18.343], [5.878, 4.243, 13.03], [0.051, 5.466, 18.399], [7.168, 5.417, 18.333], [4.837, 6.256, 14.226], [0.205, 2.892, 18.316], [5.364, 7.935, 19.813], [3.757, 2.011, 12.918], [1.285, 10.249, 15.43], [-0.202, 8.547, 15.783], [2.098, 9.554, 13.402], [8.91, 9.972, 16.522], [5.747, 1.938, 16.372], [5.22, 3.51, 17.608]]}, "notes_on_the_results": {"known_limit": "Where our DFT code holds a lanthanide's 4f shell in the core, it uses pslibrary's PAW files with an added f projector. That projector was set by agreement with VASP, so a repeat in VASP isn't wholly independent. "}, "run_times": ["melt and quench of 2 cells with the learned potential PET-MAD, 64 runs (165 atoms): 2,588 to 6,067 s each on 4 vCPUs (AMD EPYC, Intel Xeon).", "r²SCAN relaxation in our DFT code, 128 runs (165 atoms): 529 to 2,604 s each on 16 vCPUs (AMD EPYC, Intel Xeon).", "HSE06 single point in our DFT code, 4 runs (165 atoms): 817 to 1,322 s each on 16 vCPUs (AMD EPYC, Intel Xeon)."]}